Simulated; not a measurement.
{"formula": "Pd4Se", "space_group": "P-42_1c", "property": "surface energy and work function", "of": {"face": "(1 0 0)", "termination": "half a plane of Se, with Pd at 0.68 Å beneath it as cut"}, "method": {"name": "r²SCAN on a slab", "program": "dft", "known_error": "In our r²SCAN tests, work functions were 0.2 eV too low on average and up to 0.7 (37 faces of 16 crystals), and five elements' mean surface energies within 21% of measurement; compounds' are untested."}, "notes": ["The surface stress is rough: in our test on one face of a metal, it went from 0.8 to 1.9 N/m with the mesh and the thickness.", "The cut leaves half of one plane on each side, and a face that ends in a whole plane can have very different values.", "The cut breaks 30.0 Pd–Pd (2.80 to 3.14 Å) and 13.3 Pd–Se (2.47 to 2.51 Å) bonds per nm², for the two new faces together.", "The slab is bare and stoichiometric. A learned potential (PET-OMat) chose its cut and starting positions, from which r²SCAN relaxed it. A reconstruction may have been missed, and no other thickness was tried."], "values": {"surface_energy_J_per_m2": 1.2, "work_function_eV": 4.95, "tensile_surface_stress_averaged_over_directions_N_per_m": 1.3, "outer_atoms_move_out_from_slab_middle_A": {"Se": -0.04}}, "structure": {"cell": {"a": 5.273, "c": 5.689}, "sites": [["Pd", "8e", 0.1296, 0.2681, 0.3441], ["Se", "2a", 0, 0, 0]], "relaxed_in": "r²SCAN", "starting_structure": "a calculated one from the Materials Project", "slab": {"atoms": 60, "thickness_A": 15.8, "surface_cell": {"a": 7.76, "b": 7.76, "gamma": 85.6}}}, "ground_state": {"method": "r²SCAN", "program": "dft", "energy_above_hull_meV_per_atom": 0, "magnetic_order": "none"}, "notes_on_the_results": {"notes": ["Another cut of this face gives 1.19 J/m², as the mean of its two sides."]}, "run_times": {"this_property": ["The learned potential PET-OMat, screening and relaxations of candidate slabs, 4 runs (at most 112 atoms): from 36 s (1 face) to 6.7 min (13 faces) on 16 vCPUs (AMD EPYC), summing to 9.6 min.", "r²SCAN relaxation in a fixed cell, 5 runs (cell with vacuum): from 7.4 min (30 atoms, 49 k-points, 4 steps) to 25 min (50 atoms, 28 k-points, 5 steps) on 16 vCPUs, summing to 68 min.", "r²SCAN single point, 10 runs: from 28 s (10 atoms, 1,452 k-points) to 8.4 min (60 atoms, 49 k-points, cell with vacuum) on 16 vCPUs, summing to 30 min.", "Together these used 29 vCPU-hours.", "These runs were for 5 cuts of its faces together."]}}